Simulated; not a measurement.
{"property": "XPS core-level shifts at a defect", "host": "SiGe, ordered as zinc blende (the real alloy is random)", "formula": "SiGe", "space_group": "F-43m", "defect": "Y on a site of Si", "symbol": "Y_Si(-1)", "charge": -1, "series": ["Core-level shifts of the host's atoms around a guest on a site of Si in SiGe, ordered as zinc blende (the real alloy is random)"], "method": "Every value is calculated by DFT, and not measured, in the plane-wave PAW program VASP 6.6.1. The cell has 216 sites, on a lattice from r²SCAN in our DFT code, with one mean-value k-point, a cutoff of 410 eV, a finer grid for the density than usual and the PAW files Ge_GW, Si_GW and Y_sv. The Ge that gets a hole has Ge_d_GW instead, whose d shell is in the valence, both with the hole and without, but not in the relaxation or the table of atoms. The start is the lowest state of this charge in an earlier search of many sites, shapes and spins, in r²SCAN and HSE06. Its relaxation is in the meta-GGA r²SCAN, as a closed shell. That state's bonds, charges and core levels are used to choose at most three atoms, within 5.5 Å of the defect. On that structure, r²SCAN, the screened hybrid HSE06 and the GGA PBEsol give each one's binding energy as the difference of two total energies (ΔSCF), without and with a whole core hole. Its electron leaves the cell, the valence electrons relax, and the atoms and the other core electrons are held. The hole has no spin, and there is no spin–orbit coupling. Such an energy holds a constant of the PAW file, so only its shift is given, from a reference in the same supercell. Our own code aligns each cell with the perfect one by its far atoms' core levels, and takes out the potential of a charged defect's images, as Kumagai and Oba's point charges (Phys. Rev. B 89, 195205) in the crystal's calculated static permittivity. Bader charges are from critic2, with the smooth valence density summed in the whole density's basins, so they can differ from all-electron ones. The warm-ups start from neutral atoms' density, which in a charged cell draws a harmless warning from VASP's mixer (BRMIX).", "definitions": "A positive shift is to a higher binding energy. It's that between two peaks of one sample, with one Fermi level, in the limit of few defects. A defect that moves the Fermi level also moves all the peaks together, which isn't counted. A charged defect's own potential is counted, with no screening by free carriers or by a nearby defect of the other sign. The initial-state part is from the Kohn–Sham core level in the ground state, and the screening part is the rest, which is negative where the electrons screen the hole better than at the reference. The final state is the one that an SCF with a closed shell reached, and there are no satellites, widths or intensities. Few atoms lie beside a dilute defect, so a shift doesn't show that its peak could be seen. A small v is a vacancy.", "lab_check": "This method missed its lab check, whose mark was a mean miss of 25%. On 36 shifts of a host's atom with one or two known bonds changed, r²SCAN's mean miss was 0.63 eV, or 56% of the measured shifts' mean size (59% in HSE06 and 52% in PBEsol). Of the 34 that were measured at 0.3 eV or more, it gave 33 the right sign and 1 almost no shift, but it gave the smaller shift of Si–H in silicon the wrong sign. All are lines of O, C, Si, Ge or As, so no metal's line was checked, and none was measured at a lone defect in a bulk crystal. They are of the same bond at a surface, at an interface or in a film, where its strain, screening and charge differ. Our shift was too large in 13 of the 14 where our defect was charged (mostly O–H), and too small in 15 of the 22 where it was neutral. On 6 shifts between two forms of a guest, mostly in heavily doped or implanted samples, r²SCAN's mean miss was 2.55 eV (89%), with every sign right. Most of that miss is from two shifts in SiO₂ between forms of opposite charge, which it made about 2.5 times too large.", "known_error": "In our tests in r²SCAN, a cell about twice as large moved 35 shifts at 16 charged defects by a mean 0.02 eV (1.5% of their mean size) and at most 0.08, and 12 shifts at 6 neutral ones by a mean 0.04 eV (6%) and at most 0.15, at a deep defect in silicon. A cutoff of 600 eV with harder PAW files for the light elements moved 20 shifts by a mean 0.01 eV (0.7%). Like atoms' core levels in the perfect cells differ by up to 0.04 eV, and mostly by under 0.01, so a shift of under 0.1 eV means little. Searching 47 defects again, with three times the random moves, found a state that was over 0.1 eV lower at 5 of their 154 stable charges (3%), all in oxides.", "notes": ["In r²SCAN 0.13 electrons lie in Bader basins with no nucleus, in the vacancy or in bonds, and no atom's charge counts them.", "Y's own line isn't given, as this defect is the reference for Y's other forms in this crystal.", "With one k-point, atoms that should be alike beside a deep defect in silicon can differ in their places and shifts, and the most shifted of them is the one given. This host's narrow gap probably gives it the same error.", "In our tests on a few gas molecules, the frozen core of this PAW file for Si made Si 2p shifts about 10% larger than all-electron ΔSCF's in PySCF with bonds to F or Cl, and about 20% with bonds to O."], "lines": [{"line": "Ge 2p", "atom": "Ge6", "which": "the Ge whose bonds the defect changes most, or one of several such, which is on or near a site of its own, 2.8 Å from the nearest part of the defect", "neighbours_in_r²SCAN": "3 Si at 2.38 to 2.39 Å and 1 Y at 2.79 Å", "Bader_charge_in_r²SCAN_e": -0.59, "against": "the line of Ge in the perfect crystal", "note": "With the hole the far atoms feel only part of the charge that they do of a hole in the perfect crystal (73% in PBEsol). So some charge may have fallen towards that hole, or another final state may lie close by, and this shift is less sure.", "shift_eV": {"r²SCAN": -0.86, "HSE06": -0.88, "PBEsol": -0.79}, "agreement_between_methods": "The three methods agree on the sign. They span 0.09 eV, or 11% of their mean size.", "parts_in_r²SCAN_eV": {"initial_state": -0.82, "screening": -0.04}, "alignment_and_images_included_in_r²SCAN_eV": -0.16, "reference_sites_in_r²SCAN": [{"neighbours": "4 Si at 2.40 Å", "Bader_charge_e": -0.35}]}, {"line": "Si 2p", "atom": "Si5", "which": "the Si whose bonds the defect changes most, or one of several such, which is on or near a site of its own, 2.4 Å from the nearest part of the defect", "neighbours_in_r²SCAN": "4 Ge at 2.41 to 2.43 Å and 1 Y at 3.26 Å", "Bader_charge_in_r²SCAN_e": 0.1, "against": "the line of Si in the perfect crystal", "shift_eV": {"r²SCAN": -0.28, "HSE06": -0.27, "PBEsol": -0.25}, "agreement_between_methods": "The three methods agree on the sign. They span 0.03 eV, or 11% of their mean size.", "parts_in_r²SCAN_eV": {"initial_state": -0.2, "screening": -0.08}, "alignment_and_images_included_in_r²SCAN_eV": -0.17, "reference_sites_in_r²SCAN": [{"neighbours": "4 Ge at 2.40 Å", "Bader_charge_e": 0.35}]}], "structure_in_r²SCAN": {"shape": "One Y lies 0.88 Å from a 4-fold site of Si, with 4 Ge at 2.79 to 2.91 Å and 3 Si at 3.26 to 3.33 Å. One Ge lies between the sites, with 3 Si at 2.42 to 2.43 Å, 1 Y at 2.91 Å and 3 Ge at 2.98 to 2.99 Å. A 4-fold site of Ge is empty, 1.53 Å from the Y and 1.38 Å from the Ge. Those two atoms are 2.91 Å apart.", "largest_force_eV_per_Å": 0.03, "triplet_above_the_closed_shell_at_this_structure_and_k_point_eV": 0.86, "primitive_cell_Å": ["2.7734 -2.7734 0.0000", "-2.7734 0.0000 -2.7734", "2.7734 2.7734 0.0000"], "supercell_matrix": [[3, 6, 3], [3, 0, 3], [3, 0, -3]], "nearest_image_Å": 16.6}, "run_times": ["r²SCAN relaxation in VASP, with core levels and a triplet's single point (216 atoms): 2,142 s on 16 vCPUs (Intel Xeon).", "r²SCAN relaxation of the perfect cell in VASP, with core levels (216 atoms): 697 s on 16 vCPUs (AMD EPYC).", "r²SCAN single point in VASP, and its Bader charges in critic2, 2 runs (216 atoms): 677 to 859 s each on 16 vCPUs (AMD EPYC).", "r²SCAN single points without a core hole and with each, in VASP, from a semilocal warm-up, 4 runs (216 atoms): 691 to 1,322 s each on 16 vCPUs (AMD EPYC, Intel Xeon).", "HSE06 single point without a core hole, in VASP, from a semilocal warm-up, 4 runs (216 atoms): 1,631 to 2,073 s each on 16 vCPUs (AMD EPYC, Intel Xeon).", "HSE06 single point with a core hole, in VASP, from a semilocal warm-up, 4 runs (216 atoms): 1,276 to 2,455 s each on 16 vCPUs (AMD EPYC).", "PBEsol single points without a core hole and with each, in VASP, from a semilocal warm-up, 4 runs (216 atoms): 280 to 545 s each on 16 vCPUs (AMD EPYC, Intel Xeon).", "PBEsol single point without a core hole, in VASP, from a semilocal warm-up (216 atoms): 227 s on 16 vCPUs (Intel Xeon)."]}